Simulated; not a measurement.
{"what": "The passage of one Mg atom through graphene with a six-atom hole (one ring) whose 6 rim atoms each carry one H.", "series": ["Metals through graphene with a six-atom hole (one ring) whose 6 rim atoms each carry one H (the metal changes)", "Mg through openings in graphene (the opening changes)", "Mg through sheets with a six-atom hole (one ring) whose 6 rim atoms each carry one H (the sheet changes)"], "method": "Plane-wave PAW DFT in our DFT code, with a smooth cutoff about 510 eV, Gaussian smearing of 0.05 eV, a dipole correction and a search for lower electronic states at each minimum and top. Structures, and every value that names no other method, are from r²SCAN+rVV10 on a shifted 2×2 k-mesh, at its own lattice constant. The values of HSE06+rVV10, rev-vdW-DF2, RPBE are single points at those structures, and not their own minima or saddles. HSE06's rVV10 has our DFT code's own fitted damping. RPBE has no dispersion. Each value under energies includes the change that r²SCAN+rVV10 gave on a shifted 4×4 k-mesh. The periodic cell is neutral, with one guest, and the sheet free-standing, with no substrate, metal film or field. Energies are static, with no zero-point or thermal terms, and with collinear spin and no spin–orbit coupling.", "search": "The learned potential PET-MAD-S 1.6 proposed the structures: it dropped the atom on up to ten spots of each face (or of one, where they're alike) and put it at 16 random places in the sheet, all within 3.4 Å of the defect's middle, and relaxed 11 ways through, of which 1 had its minima relaxed in DFT. The minima and tops given here were then relaxed in r²SCAN+rVV10, with every atom free and the cell fixed, the tops by a climbing elastic band. The atom was also dropped into the widest channel in r²SCAN+rVV10 itself. The path is the lowest over all those hops, which may be joined through copies by symmetry. Hops that looked far lower than the highest weren't climbed. No path was tried on which the atom stays behind in place of one of the sheet's, so a lower route may exist. The landings and the path were chosen on the coarser k-mesh. In choosing the deepest minimum, one more within 0.15 eV of the lowest was also compared on the finer one.", "lab_check": "The barriers are unchecked, as we found no measured one for a metal's passage through a known opening. Against related measurements, mostly on supported sheets or bulk crystals, r²SCAN+rVV10 missed two of our marks. Taking a top under the free atom's energy plus 0.3 eV as passable, it gave 4 of 5 reported outcomes (3 of them inferred with DFT's help), but not the only one that was blocked, Au at bilayer silica. For K on graphene it gave a binding 46% (0.46 eV) stronger, and a height just over 7% lower, than those on graphite, against marks of 25% and 7%. It met our marks on 6 bond lengths in graphene's holes (1.2% off on average; 4 are EXAFS fits of N-doped carbon powders) and on adatoms' sites and magnetism (5 of 6 right, but not Co's site).", "known_errors": "The search can miss a lower path or minimum. A second one, with other random starts and twice the effort, moved 5 of 58 random cases' barriers by over 0.1 eV: one down by 0.4 eV (53%), and four up by 8 to 14%. Another learned potential led DFT to a barrier over 0.1 eV lower in 2 of 27 (by 4 to 5%), and to such a deeper minimum in 1 of 28 (by 7% of its binding). Cells about twice as large moved 10 barriers by 0.05 eV on average (1.5% of their mean, but 45% of the smallest), and their binding energies by up to 7%, though the cases that depend most on the k-mesh weren't among them. In 4 cases VASP, on the same structures, differed by up to 0.02 eV in the barrier (at most 8%) and up to 0.13 eV in the binding energy (29% of that one).", "definitions": "A minimum counts if the guest has pulled none of the sheet's atoms from its place and lies within 4.2 Å of the defect's axis, or else only where no other was found. A landing is the lowest such one that an atom dropped from that side relaxed into, which can lie within the sheet, or at which the proposed paths stopped at over 0.5 Å from the middle on that side, if the way from there has the same top. A barrier is the path's top over that landing, so it leaves out the energy to get away again afterwards. The binding energy is the free atom's and the empty sheet's, less that of the deepest minimum that counts, which needn't lie on the path. A height is over the sheet's middle plane, as that lies about the atom. The solid metal is hcp Mg.", "empty_sheet": {"cell": "C66H6", "unstrained_lattice_constant_A": 2.455, "faces_are_alike": true, "widest_straight_channel_radius_to_the_nuclei_A": 1.82, "buckling_A": 0.02, "cell_moment_muB": {"r²SCAN+rVV10": 0.0, "HSE06+rVV10": 0.0, "rev-vdW-DF2": 0.0, "RPBE": 0.0}, "work_function_of_the_upper_face_eV": 4.26, "about": "This is the lowest form that was found from starts near the plain cut. One whose atoms have hopped to other sites could be lower.", "largest_move_as_the_opening_relaxed_A": 0.13}, "free_atom_moment_muB": {"r²SCAN+rVV10": 0.0, "HSE06+rVV10": 0.0, "rev-vdW-DF2": 0.0, "RPBE": 0.0}, "energies": {"barrier_from_above_eV": {"r²SCAN+rVV10": 2.11, "HSE06+rVV10": 2.4, "rev-vdW-DF2": 2.26, "RPBE": 2.3}, "binding_energy_eV": {"r²SCAN+rVV10": 0.22, "HSE06+rVV10": 0.23, "rev-vdW-DF2": 0.2, "RPBE": -0.05}, "top_over_the_free_atom_eV": {"r²SCAN+rVV10": 1.89, "HSE06+rVV10": 2.17, "rev-vdW-DF2": 2.07, "RPBE": 2.35}, "deepest_minimum_over_the_solid_metal_eV": {"r²SCAN+rVV10": 1.6}, "top_over_the_solid_metal_eV": {"r²SCAN+rVV10": 3.71}, "deepest_minimum_over_an_adatom_on_the_perfect_sheet_eV": {"r²SCAN+rVV10": -0.08, "HSE06+rVV10": -0.06, "rev-vdW-DF2": -0.04, "RPBE": 0.0}, "top_over_an_adatom_on_the_perfect_sheet_eV": {"r²SCAN+rVV10": 2.04, "HSE06+rVV10": 2.34, "rev-vdW-DF2": 2.22, "RPBE": 2.29}}, "agreement": {"barrier_from_above": "The 4 functionals span 0.29 eV (14% of r²SCAN+rVV10's value), and agree on the sign.", "binding_energy": "The 4 functionals span 0.28 eV (127% of r²SCAN+rVV10's value), and differ in sign.", "top_over_the_free_atom": "The 4 functionals span 0.46 eV (24% of r²SCAN+rVV10's value), and agree on the sign."}, "rates": {"about": "log₁₀ of the passages a second of an atom at the upper landing, by Arrhenius's law with an assumed, and not calculated, attempt frequency of 10¹³ per second. It leaves out getting away on the far side, and the atom's leaving by easier ways.", "at_100_C": {"r²SCAN+rVV10": -15.5, "HSE06+rVV10": -19.4, "rev-vdW-DF2": -17.5, "RPBE": -18.1, "spread_in_decades": 3.9}, "at_400_C": {"r²SCAN+rVV10": -2.8, "HSE06+rVV10": -5.0, "rev-vdW-DF2": -3.9, "RPBE": -4.2, "spread_in_decades": 2.2}}, "landing_from_above": {"height_A": 2.86, "nearest_neighbours_A": {"H": [3.37, 3.38, 3.39, 3.43, 3.44, 3.45], "C": [3.95, 3.96, 4.06]}, "guest_hirshfeld_moment_muB": 0.0, "guest_bader_charge_e": 0.13, "largest_move_of_a_sheet_atom_A": 0.18, "cell_moment_muB": {"r²SCAN+rVV10": 0.0, "HSE06+rVV10": 0.0, "rev-vdW-DF2": 0.0, "RPBE": 0.0}, "work_function_of_the_upper_face_eV": 4.16}, "top_of_the_path": {"height_A": -0.11, "nearest_neighbours_A": {"C": [2.07, 2.09]}, "guest_hirshfeld_moment_muB": 0.04, "guest_bader_charge_e": 1.54, "largest_move_of_a_sheet_atom_A": 1.61, "cell_moment_muB": {"r²SCAN+rVV10": 0.0, "HSE06+rVV10": 0.0, "rev-vdW-DF2": 0.0, "RPBE": 0.0}, "work_function_of_the_upper_face_eV": 3.94, "energy_of_bending_the_sheet_alone_eV": 3.0}, "path": {"about": "From above to below, in r²SCAN+rVV10, without the finer mesh. Energies count from the landing from above, and the images' include the smearing's entropy.", "steps": [{"minimum_eV": 0.0, "height_A": 2.86, "nearest_neighbours_A": {"H": [3.37, 3.38, 3.39, 3.43, 3.44, 3.45], "C": [3.95, 3.96, 4.06]}}, {"hop": "climbed", "top_eV": 2.12, "images_height_A": [2.86, 2.89, 2.11, 1.18, -0.11, -1.25, -2.07, -2.89, -2.86], "images_eV": [0.0, 0.0, 0.12, 1.77, 2.13, 1.05, 0.11, 0.01, 0.0], "images_cell_moment_muB": [0, 0, 0, 0, 0, 0, 0, 0, 0]}, {"minimum_eV": 0.0, "height_A": -2.86, "nearest_neighbours_A": {"H": [3.37, 3.38, 3.39, 3.43, 3.44, 3.45], "C": [3.95, 3.96, 4.06]}}], "crosses_this_far_from_the_axis_A": 1.0}, "structures": {"about": "Cartesian positions in Å, from r²SCAN+rVV10, of the guest and of 24 of the sheet's atoms about its way.", "cell": [[14.728, 0.0, 0.0], [-7.364, 12.755, 0.0], [0.0, 0.0, 14.0]], "empty": ["C -1.22 3.55 0.00", "C 0.00 2.89 -0.01", "C 2.47 -2.83 0.00", "C 2.51 -1.45 0.00", "C 2.51 1.45 -0.01", "C 3.69 0.72 0.00", "C 1.22 3.55 -0.01", "C 2.47 2.83 -0.01", "C 3.69 -0.72 0.00", "C -3.69 0.72 0.00", "C -2.47 -2.83 0.01", "C -1.22 -3.55 0.01", "C -3.69 -0.72 0.00", "C -2.51 -1.45 0.01", "C -2.50 1.45 0.00", "C -2.47 2.83 0.00", "C 0.00 -2.89 0.01", "C 1.22 -3.55 0.00", "H -1.57 -0.91 0.01", "H -1.57 0.91 0.00", "H 0.00 1.82 -0.01", "H 1.57 0.91 -0.01", "H 1.57 -0.91 0.00", "H 0.00 -1.82 0.01"], "landing_from_above": ["Mg -0.27 0.06 2.82", "C -1.22 3.55 -0.07", "C 0.00 2.89 -0.07", "C 2.47 -2.83 0.06", "C 2.50 -1.45 0.07", "C 2.50 1.45 0.02", "C 3.69 0.72 0.04", "C 1.22 3.55 -0.02", "C 2.47 2.83 0.00", "C 3.69 -0.72 0.06", "C -3.69 0.72 -0.09", "C -2.47 -2.83 -0.03", "C -1.22 -3.55 0.00", "C -3.69 -0.72 -0.07", "C -2.50 -1.45 -0.08", "C -2.51 1.45 -0.12", "C -2.47 2.83 -0.09", "C 0.00 -2.89 0.02", "C 1.22 -3.55 0.04", "H -1.57 -0.91 -0.13", "H -1.57 0.91 -0.18", "H 0.00 1.82 -0.12", "H 1.57 0.91 0.02", "H 1.57 -0.91 0.08", "H 0.00 -1.82 0.01"], "top_of_the_path": ["Mg -0.99 -0.04 -0.09", "C -1.22 3.58 -0.38", "C 0.02 2.94 -0.50", "C 2.48 -2.84 0.23", "C 2.52 -1.46 0.13", "C 2.52 1.45 -0.20", "C 3.69 0.72 -0.09", "C 1.23 3.57 -0.34", "C 2.48 2.84 -0.26", "C 3.69 -0.72 0.04", "C -3.69 0.69 -0.12", "C -2.45 -2.86 0.38", "C -1.22 -3.58 0.40", "C -3.69 -0.69 0.15", "C -2.44 -1.41 0.47", "C -2.44 1.41 -0.45", "C -2.45 2.85 -0.35", "C 0.02 -2.93 0.53", "C 1.23 -3.57 0.33", "H -2.09 -1.09 1.48", "H -2.14 1.12 -1.49", "H 0.03 1.88 -0.74", "H 1.58 0.92 -0.22", "H 1.57 -0.93 0.10", "H 0.04 -1.89 0.84"]}, "run_times": ["relaxation with r²SCAN+rVV10 in our DFT code (2 atoms): 4 s on 8 vCPUs (AMD EPYC).", "starting structures, relaxed by the learned potential PET-MAD-S 1.6 (72 atoms): 65 s on 4 vCPUs (AMD EPYC).", "r²SCAN+rVV10 relaxations in our DFT code, with searches for lower electronic states, 9 runs (72 to 73 atoms): 57 to 252 s each on 16 vCPUs (AMD EPYC).", "a search for resting places and paths, by the learned potential PET-MAD-S 1.6 (73 atoms): 936 s on 8 vCPUs (AMD EPYC).", "r²SCAN+rVV10 climbing elastic band in our DFT code, with a search for lower electronic states at its top (73 atoms): 727 s on 16 vCPUs (AMD EPYC).", "single points in our DFT code, with searches for lower electronic states, by r²SCAN+rVV10, rev-vdW-DF2, RPBE, 5 runs (1 to 73 atoms): 58 to 861 s each on 16 vCPUs (AMD EPYC, Intel Xeon 6975P-C).", "HSE06+rVV10 single point in our DFT code, started from r²SCAN+rVV10's, with searches for lower electronic states, 4 runs (1 to 73 atoms): 15 to 39 s each on one H200.", "single points in our DFT code, with searches for lower electronic states, by r²SCAN+rVV10 (72 atoms): 197 s on 16 vCPUs (AMD EPYC).", "r²SCAN+rVV10 relaxation of the solid metal in our DFT code (2 atoms): 10 s on 8 vCPUs (AMD EPYC)."]}